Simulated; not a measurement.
{"formula": "Sc2NbRu5Si2", "space_group": "P4/mbm", "property": "optical response and colour of a metal", "method": {"name": "r²SCAN", "program": "dft", "known_error": "In our tests on 21 metals, its reflectance near 633 nm missed the measured one by 4 percentage points in the median, but by 19 to 28 in copper, TiN and AuAl₂, and in an earlier test by 38 in VN."}, "notes": ["The spectrum is that of independent particles, without local fields or spin–orbit coupling. The free electrons' damping isn't calculated, but taken as 0.1 eV. The transitions between bands are smeared by 0.1 eV, and their lifetimes, which would smooth peaks and dips, are left out.", "A reflectance is a flat surface's at normal incidence, and the colour is that of its mirror reflection in daylight. They and ε are means over polarisations. The film is free-standing and has that mean ε, and the sunlight is AM1.5G. The sphere is far smaller than the wavelength, and a value for a range is a mean over photon energy.", "The lowest plasmon is taken as the first energy at which ε₁ rises through zero with an ε₂ under 2, or under 5 if that zero is sharp. The strongest peak of energy loss can lie far higher. Over 8 eV ε₁ often grazes zero, so the plasmon can be many eV wide, and another zero could have counted. Its energy hasn't been tested against measurement."], "values": {"unscreened_plasma_energy_of_free_electrons_eV": 2.66, "least_unscreened_plasma_energy_over_polarisations_eV": 2.06, "polarisation_of_plasmon_and_onset": "along c", "lowest_plasmon_eV": 20.61, "interband_onset_eV": null, "reflectance_percent": {"450 nm": 53, "550 nm": 55, "633 nm": 51, "650 nm": 50}, "permittivity_at_633_nm": {"ε1": 23, "ε2": 21}, "interband_ε2": {"0.5 eV": 16, "0.75 eV": 11, "1 eV": 16, "1.25 eV": 15, "1.5 eV": 19, "2 eV": 22, "3 eV": 26, "5 eV": 14}, "colour_CIELAB": {"L*": 78, "a*": -2, "b*": 1, "C*": 2}, "sunlight_absorbed_by_an_opaque_piece_percent": 49, "daylight_through_a_10_nm_film_percent": 15, "width_of_hyperbolic_range_eV": 0.0, "absorption_of_a_small_sphere_in_water_um2_per_um3": {"400 to 700 nm": 7.4, "700 to 1350 nm": 3.1}, "mean_interband_ε2_from_800_to_2500_nm": 15}, "structure": {"cell": {"a": 9.791, "c": 3.183}, "sites": [["Sc", "4g", 0.1724, 0.6724, 0], ["Nb", "2a", 0, 0, 0], ["Ru", "2c", 0, 0.5, 0.5], ["Ru", "8j", 0.0694, 0.2069, 0.5], ["Si", "4g", 0.3728, 0.8728, 0]], "relaxed_in": "r²SCAN", "starting_structure": "a calculated one from the Alexandria database"}, "ground_state": {"method": "r²SCAN", "program": "dft", "energy_above_hull_meV_per_atom": 0, "magnetic_order": "none"}, "notes_on_the_results": {"notes": ["The free electrons' plasma energy is 2.66 eV (2.1 across c and 3.6 along c). The plasmon is given for light polarised along c, where the crystal conducts best. That polarisation's ε₁ first rises through zero at 0.67 eV, but with an ε₂ of 9.8 that is too damped to count as a plasmon. The lowest zero that is sharp, or has little loss, is the plasmon at 20.61 eV.", "Up to 8 eV, the mean ε₂ of the transitions between bands has a local peak of 29 at 2.3 eV. For light polarised along c, the ε₂ of the transitions between bands is already over 1 at 0.3 eV, the lowest energy that is looked at, so no onset is given. A clear window, in which it stays under 1 just above the plasmon, is looked for only where the plasmon lies under 5 eV.", "At 633 nm, depending on the polarisation, it reflects 52% across c and 50% along c, a contrast of 2 points.", "Between 0.5 and 5 eV, a small sphere of it in water absorbs with its most prominent peak at 0.65 eV, where its cross-section for each volume is 4.8 μm² per μm³ and ε is −3.1 + 10i for the polarisation that absorbs most. By 5 eV that cross-section has risen further, to 39. The sphere's plasmon needs ε₁ near −3.5 and a small ε₂.", "From 3.21 eV to 3.99 eV, ε₁ is negative for one polarisation and positive for another, and that is the widest of several such stretches. But to count as hyperbolic it has to be larger in size than ε₂ in both, and no such range is 0.05 eV wide. Within that stretch it comes nearest at 3.51 eV, where ε is −2.2 + 20i across c and 2.6 + 23i along c."]}, "run_times": {"this_property": ["r²SCAN single point with independent-particle optics (20 atoms, 224 k-points, 112-point k-mesh for the optics, 297 bands, k·p interpolation between the k-points): 3.8 min on 4 vCPUs (AMD EPYC)."]}}